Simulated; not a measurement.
{"formula": "CaCO3", "space_group": "Pnma", "property": "point defect", "of": {"defect": "Cl on O's site", "site": ["O", "4c", 0.0972, 0.25, 0.5769]}, "method": {"name": "r²SCAN supercell at one k-point, searched from several starting structures in PBEsol, corrected for its size, and set against HSE06's band edges", "program": "VASP 6.6.1, with our DFT code for the band edges and the permittivity, and pydefect 0.10.1 for the correction"}, "notes": ["Charges from +1 to −1 were calculated, in a supercell of 80 atoms whose images lie 9.9 Å apart. There, at one mean-value k-point, away from Γ, VASP relaxed twelve defect structures with PBEsol, and then, with r²SCAN, the best at each charge that the defect held. A relaxation stops, often at its first step in the second functional, once it is predicted to gain under 4 meV more in the first or 8 meV in the second, and that gain is counted. One that runs out of steps may have up to 50 meV left. The size correction (after Kumagai and Oba) uses a static permittivity of 6.9 to 12.1 by axis. Of two sites it is on the one that is lowest at a charge of +1, by 0.22 eV in PBEsol. Its other charges were started only there, and on another site its levels may differ.", "The remaining notes are on the crystal's structure and ground state.", "The gap in r²SCAN is typically 20 to 30% too narrow, by our tests."], "caution": "Some of these results are doubtful; see the notes after them.", "values": {"host_band_gap_eV": 6.22, "stable_charges": [1, -1], "transition_levels": [{"charges": "+1/-1", "above_valence_band_eV": 3.29, "below_conduction_band_eV": 2.92}], "formation_energy_with_fermi_level_at_valence_band_top_eV": {"+1": -0.14, "0": 3.42, "-1": 6.45}, "formation_energy_with_fermi_level_in_mid_gap_eV": 2.97, "growth_for_these_energies": {"favours_the_defect": "most", "chemical_potentials_from_elements_at_0_K_eV": {"Cl": -1.2, "O": -2.12}, "in_equilibrium_with": ["elemental C", "Cl₂ gas at 1000 K and 1 bar", "solid CaCl₂ from the Materials Project"]}, "capture_of_a_carrier": {"charge_before": 0, "captures": "electron", "zero_phonon_line_eV": 3.19, "relaxation_energy_eV": 2.83, "mean_phonon_energy_meV": 72, "huang_rhys_factor": 39.6, "classical_barrier_to_nonradiative_capture_eV": 0.01, "emission_peak_if_radiative_eV": null, "emission_width_at_300_K_eV": null}}, "structure": {"cell": {"a": 5.694, "b": 4.956, "c": 7.945}, "sites": [["Ca", "4c", 0.2404, 0.25, 0.0848], ["C", "4c", 0.0866, 0.25, 0.7377], ["O", "4c", 0.0972, 0.25, 0.5769], ["O", "8d", 0.0884, 0.0258, 0.8195]], "relaxed_in": "r²SCAN", "starting_structure": "a measured one from the Crystallography Open Database"}, "ground_state": {"method": "r²SCAN", "program": "our DFT code", "energy_above_hull_meV_per_atom": 0, "magnetic_order": "none"}, "notes_on_the_results": {"notes": ["Aligned by the mean electrostatic potential, HSE06's valence-band top lies 0.87 eV below r²SCAN's, and its conduction-band bottom 0.48 eV above r²SCAN's, whose gap is 4.86 eV with the supercell's settings. Unless it is said below, a deep level stays put while those edges move, so its depth changes by that edge's shift.", "The level (+1/−1) takes more than one electron at once (negative U), and there the charge 0 lies 0.27 eV higher.", "At a charge of +1, it has 1 C at 1.81 Å, where O had 1 C at 1.28 Å, and lies 0.3 Å off the site. At a charge of −1, it has 3 Ca at 2.59 to 2.71 Å, 1 C at 2.62 Å and 8 O at 2.75 to 3.12 Å, where O had 1 C at 1.28 Å, 6 O at 2.23 to 3.12 Å and 3 Ca at 2.40 to 2.65 Å, and lies 0.6 Å off the site, and one C atom has moved 0.9 Å away from the defect's site.", "At a charge of 0 the defect can capture an electron from the conduction-band bottom, which frees 3.19 eV. The atoms then move, by 3.9 amu^½ Å in mass-weighted distance, and give 2.83 eV to phonons, so the emission peaks at 0.36 eV. Of that relaxation, 0.45 eV is the correction for the cell's size, mostly for the ions' polarisation beyond it. The motion and its forces are only those within the cell. By the forces that set off that motion, the phonons' mean energy is 72 meV, and so the Huang–Rhys factor is 40. That makes the band 1.06 eV wide at half its height in the cold, and 1.13 eV at 300 K. The two states' parabolas cross 0.01 eV up, which is the classical barrier to capture without light. Any error in HSE06's gap passes into these energies. This capture is at the level (0/−1), 3.03 eV above the valence-band top and 3.19 eV below the conduction-band bottom. That isn't among the levels above, since the state at a charge of 0 misses being stable by 0.27 eV where it comes nearest. In that state, with one unpaired electron and 52% of the atoms' spin on one C, it has 1 C at 2.32 Å, 3 Ca at 2.61 to 2.74 Å and 2 O at 2.75 Å, where O had 1 C at 1.28 Å and 3 Ca at 2.40 to 2.65 Å, and lies 0.6 Å off the site. Stiff modes rule the phonons' mean energy, so the Huang–Rhys factor is a lower bound. By these energies so much of what the capture frees goes to phonons that it would hardly give light, so its peak and width are only for information. The electron is taken from its band's edge, though by this method it first traps itself in this crystal, by 1.18 eV, which would lower the zero-phonon line by as much. In our tests in GaN, this method's emission peaks were 0.15 to 0.9 eV too low.", "Cl₂ and O₂ are taken as no richer than at 1000 K and 1 bar, and all else is at 0 K. With the Fermi level less than 0.14 eV above the valence-band top its energy is below zero, so it would form until it had pushed the Fermi level back. The supercell's shape and volume were held, and the strain around this Cl reaches its images, so the formation energies may be too high or too low.", "Only the nearest neighbours are listed, so longer bonds may be left out. HSE06 often makes so wide a gap too narrow, by a few tenths of an eV or, in the widest, by over 2 eV, so levels may lie further from one edge or both than is given, and one just inside the true gap may be missed. The edges' error also passes into the formation energies of charged states, and of those with a shallow or localised carrier."], "on_the_method": {"known_error": "Twenty donors' levels were 0.15 eV from measured ones on average, but the seven deeper than 0.1 eV were 0.4 off and the worst 1.4; formation energies were 0.5 eV off for Schottky and Frenkel pairs, nearly all in halides, and a like calculation of neutral oxygen vacancies was 0.8 eV off."}}, "run_times": {"this_property": ["Our DFT code, r²SCAN single point (20 atoms, 54 k-points): 15 s on 4 vCPUs (Intel Xeon).", "Our DFT code, HSE06 single point with band energies (20 atoms, 24 k-points, bands at 1 k-point): 47 s on 16 vCPUs (Intel Xeon).", "Our DFT code, r²SCAN single point with band energies (20 atoms, 90 k-points, bands at 4 k-points): 27 s on 4 vCPUs (Intel Xeon).", "Our DFT code, r²SCAN DFPT Γ-point phonons, permittivity and Born charges with their ground state (20 atoms, 54 k-points, further k-points of its own for the field's response): 48 s on 16 vCPUs (Intel Xeon).", "pydefect, finite-size charge corrections, 13 runs: 2 to 3 s each on 4 vCPUs, summing to 31 s.", "Its runs, timed or not, include those on the perfect crystal, and any on an element, but not those behind its hull of competing phases."]}}